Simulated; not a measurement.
{"formula": "Mg3ZrCo8", "space_group": "P3m1", "property": "magnetic ground state among collinear orders", "method": {"name": "r²SCAN", "program": "dft", "known_error": "On metals of V to Ni other than oxides and halides in our tests, it told rightly whether a magnet has a net moment or is an antiferromagnet in 82 of 96, made strong magnets' net moments 14% too large on average, and gave moments to 13 of 22 that have no magnetic order. Its competing phases and elements may have used any of our builds. Put on one zero, their energies agreed within 0.13 meV per atom in nine of ten, but about one magnetic run in fifty ended in another state."}, "notes": ["The moments are spins alone, and a site's is that within a sphere whose radius is about 0.4 of its atom's shortest bond.", "A label such as Mg1 counts that element's sites, in the structure's order.", "Moments that are too large can reverse the polarisation's sign, as they do in iron.", "r²SCAN puts the magnetic metals Cr, Fe and Co too low in energy beside many of their compounds, so one that has been made can seem unstable, most of all where that element is among its competing phases.", "In our tests r²SCAN made most magnetic metals' net moments too large, a few by over half. A weak moment can be several times too large, and even a large one may not be real."], "caution": "Some of these results are doubtful; see the notes after them.", "values": {"magnetic_order": "ferromagnetic", "kind_of_order_is_decided_in_this_method": true, "net_moment_μB_per_formula_unit": 11.99, "magnetisation_T": 0.87, "site_moments_μB": {"Mg1": -0.09, "Mg2": -0.1, "Mg3": -0.08, "Zr": -0.42, "Co1": 1.88, "Co2": 1.74, "Co3": 1.82, "Co4": 1.71}, "spin_polarisation_at_fermi_level_percent": -55, "list_of_orders": [{"order": "parallel spins", "energy_meV_per_magnetic_atom": 0}, {"order": "spins opposed in none of the Co1–Co4 pairs at 2.41 Å, all of the Co2–Co4 pairs at 2.43 Å, none of the Co2–Co3 pairs at 2.44 Å and none of the Co1–Co3 pairs at 2.45 Å", "energy_meV_per_magnetic_atom": 44}, {"order": "spins opposed in none of the Co1–Co4 pairs at 2.41 Å, none of the Co2–Co4 pairs at 2.43 Å, all of the Co2–Co3 pairs at 2.44 Å and none of the Co1–Co3 pairs at 2.45 Å", "energy_meV_per_magnetic_atom": 51}]}, "structure": {"cell": {"a": 4.84, "c": 7.913}, "sites": [["Mg", "1a", 0, 0, 0], ["Mg", "1a", 0, 0, 0.3689], ["Mg", "1b", "1/3", "2/3", 0.4828], ["Zr", "1b", "1/3", "2/3", 0.8631], ["Co", "1c", "2/3", "1/3", 0.4326], ["Co", "1c", "2/3", "1/3", 0.9275], ["Co", "3d", 0.4985, 0.5015, 0.179], ["Co", "3d", 0.8366, 0.1634, 0.678]], "relaxed_in": "r²SCAN", "starting_structure": "a calculated one from the Alexandria database"}, "ground_state": {"method": "r²SCAN", "program": "dft", "energy_above_hull_meV_per_atom": 11}, "notes_on_the_results": {"notes": ["By their coarse meshes of k-points, the list's energies can be several meV off.", "The polarisation is averaged over about 0.1 eV, and is negative since it favours the minority spin.", "The opposed moments on Zr are too small to count in the order's name, and over 0.5 μB they would make it ferrimagnetic.", "This is the lowest state found from 20 collinear starts. The list's distances and energies, per Co, are from rougher runs with fewer k-points, on the structure relaxed from parallel spins. With the two compared states relaxed and with the full k-points, the best other state lies 33 meV per Co higher. The list leaves out further states, from +60 up.", "The best other state, which lay at +44 meV per Co in the rougher runs, has relaxed into a structure that differs from the ground state's by shifts of up to 0.11 Å. A start with parallel spins that is relaxed from there reaches no clearly lower form."]}}